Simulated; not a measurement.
{"formula": "C6H4Cl2MnN2", "space_group": "P2_1/c", "property": "lattice thermal conductivity", "of": {"temperature_K": 300}, "method": {"name": "the phonons' Boltzmann equation by relaxation times, with three-phonon and isotope scattering but none by spins, and wave-like tunnelling between branches, on forces from r²SCAN+rVV10", "program": "The DFT code and phono3py 4.13, with our own scripts for the force constants", "known_error": "In our tests near 300 K, some in PBEsol, crystals that were too anharmonic for this method or had imaginary modes came out at 0.3 to 4 times the measured value."}, "notes": ["The forces are those of the antiferromagnetic state that was calculated, at 0 K. Heat that the spins carry is left out, and so is their scattering of phonons. That scattering would lower the lattice's part, above all where the spins are disordered. In our test at 300 K, MnF₂, MnO and MnTe, and NiO and Fe₂O₃ with a U, came out at 0.7 to 1.4 times their measured conductivities, but Cr₂O₃ at 3.4 times.", "Hydrogen's zero-point motion is large, and its effect on the force constants is left out. An element's sites are numbered in the order in which the structure lists them.", "Wavevectors q are in the reciprocal axes of the conventional cell.", "The remaining notes are on the crystal's structure and ground state.", "Without a U, the gap in r²SCAN+rVV10 of a compound with moments on an open d shell can be several times too narrow.", "r²SCAN+rVV10 can choose the wrong magnetic order, or give one to a crystal that really has none."], "caution": "Some of these results are doubtful; see the notes after them.", "values": {"conductivity_W_per_m_K": null}, "structure": {"cell": {"a": 3.621, "b": 14.496, "c": 16.369, "beta": 92.72}, "sites": [["Mn", "4e", 0.2423, 0.1132, 0.4773], ["C", "4e", 0.217, 0.2077, 0.8749], ["C", "4e", 0.2399, 0.0513, 0.8207], ["C", "4e", 0.2544, 0.1484, 0.8086], ["C", "4e", 0.2715, 0.1652, 0.2917], ["C", "4e", 0.3072, 0.1858, 0.7312], ["C", "4e", 0.3136, 0.2194, 0.223], ["N", "4e", 0.2272, 0.5276, 0.3306], ["N", "4e", 0.2278, 0.2008, 0.3663], ["H", "4e", 0.1796, 0.1813, 0.9359], ["H", "4e", 0.2745, 0.0907, 0.2874], ["H", "4e", 0.3407, 0.1409, 0.6792], ["H", "4e", 0.352, 0.187, 0.1645], ["Cl", "4e", 0.2434, 0.7029, 0.9586], ["Cl", "4e", 0.266, 0.5103, 0.0901]], "relaxed_in": "r²SCAN+rVV10", "starting_structure": "a measured one from the Crystallography Open Database"}, "ground_state": {"method": "r²SCAN+rVV10", "program": "dft", "energy_above_hull_meV_per_atom": 253, "magnetic_order": "antiferromagnetic"}, "notes_on_the_results": {"notes": ["The conductivity isn't settled, since the fitted force constants give imaginary phonons, among them one of 4i cm⁻¹ at q = (0, 1/3, 0) (in the Brillouin zone of P2_1/c), moving the atoms mostly along a, with 31% of its kinetic energy on Cl (16% on Cl2 and 15% on Cl1), 29% on C, 25% on Mn and 14% on N, which may be the fit's error or a real instability.", "With the imaginary modes simply left out, phono3py gives 1.1 W/(m K) at 300 K, as a mean over directions, with principal values from 0.59 to 1.4. That is by relaxation times and tunnelling, and without four-phonon scattering. It may be far off, and counts as no value. In our test in DFT, five real crystals with modes of up to 110i cm⁻¹ came out at 0.3 to 1.9 times their measured conductivities.", "In its harmonic spectrum, by frozen waves, a mode at Γ or on the zone's boundary is too soft, beside the calculation's noise, to be sure of its frequency or that it's real.", "The remaining notes are on the crystal's structure and ground state.", "The crystal's relaxation began in space group Pnma with 60 atoms in the primitive cell, and didn't keep that symmetry."]}, "run_times": {"this_property": ["Drawing of randomly displaced supercells: 33 s on 4 vCPUs (Intel Xeon).", "r²SCAN+rVV10 single point, 40 runs (spin-polarised): from 40 s (360 atoms, 1 k-point) to 9.5 min (600 atoms, 2 k-points) on 16 vCPUs, summing to 2.3 h.", "PBEsol+U single point (120 atoms, 6 k-points, spin-polarised): 17 s on 16 vCPUs (Intel Xeon).", "PBEsol+U relaxation, 3 runs (120 atoms, spin-polarised): from 50 s (6 k-points, 2 steps) to 2.3 min (6 k-points, 14 steps) on 16 vCPUs (Intel Xeon), summing to 5.3 min.", "PBEsol+U single point with band energies, 2 runs (120 atoms, 24 k-points, spin-polarised): 1.7 min (bands at 15 k-points) and 5.1 min (bands at 72 k-points) on 16 vCPUs (Intel Xeon).", "PBEsol+U DFPT permittivity and Born charges with their ground state (120 atoms, 8 k-points, further k-points of its own for the field's response, spin-polarised): 2.4 min on 16 vCPUs (AMD EPYC).", "phono3py, harmonic phonons, after a fit of force constants to given forces (60 atoms, 63 q-points): 21 min on 32 vCPUs (AMD EPYC).", "phono3py, phonon Boltzmann transport by relaxation times with three-phonon scattering, after a fit of force constants to given forces (60 atoms, 63 q-points): 34 min on 32 vCPUs (AMD EPYC).", "Together these used 69 vCPU-hours."]}}